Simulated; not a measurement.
{"formula": "CH3NH3AsO2·H2O", "space_group": "P2_1", "property": "effective masses", "method": {"name": "r²SCAN+rVV10 without spin–orbit coupling or phonons, as the bare bands' conductivity masses, averaged over each edge's carriers at 300 K", "program": "The DFT code and BoltzTraP2 26.3.1", "known_error": "In our tests against HSE06 with spin–orbit coupling, r²SCAN's mean masses were 8% off for the electrons of 12 semiconductors and 13% off for the holes of nine, which were mostly too light."}, "notes": ["A carrier's mass is the harmonic mean over directions.", "The distance to the next band is the least at one k-point, among the states within 0.1 eV of the edge.", "Values are capped at 50 mₑ. A heavier mass is only rough, and the interpolation's noise can make it far too light.", "Coordinates of k are in the reciprocal axes of the conventional cell.", "The remaining notes are on the crystal's structure and ground state.", "The gap in r²SCAN+rVV10 is typically 20 to 30% too narrow, by our tests."], "values": {"electron_mass_mₑ": 2.2, "electron_masses_by_direction_mₑ": {"along b": 0.99, "at 7° from the normal to the bc plane": 3.5, "at 7° from c": 10}, "electron_density_of_states_mass_mₑ": 3.6, "effective_density_of_conduction_states_at_300_K_per_cm3": 1.7e+20, "conduction_bottom_at": "near k = (0.16, 0, 0.21)", "distance_to_the_next_conduction_band_eV": 0.56, "hole_mass_mₑ": 2.0, "hole_masses_by_direction_mₑ": {"along a": 1.3, "along b": 1.4, "normal to the ab plane": "over 50"}, "hole_density_of_states_mass_mₑ": 3.0, "effective_density_of_valence_states_at_300_K_per_cm3": 1.3e+20, "valence_top_at": "zone-boundary point k = (0.5, 0, 0)", "distance_to_the_next_valence_band_eV": 0.76}, "structure": {"cell": {"a": 5.411, "b": 4.652, "c": 10.226, "beta": 94.47}, "sites": [["C", "2a", 0.0411, 0, 0.1603], ["H", "2a", 0.1102, 1.0002, 0.3623], ["H", "2a", 0.1212, 0.4986, 0.9097], ["H", "2a", 0.149, 0.1939, 0.1462], ["H", "2a", 0.1491, 0.6806, 0.6899], ["H", "2a", 0.1453, 0.3096, 0.6904], ["H", "2a", 0.1549, 0.8116, 0.145], ["H", "2a", 0.4206, 0.0025, 0.85], ["H", "2a", 0.4989, 0.8283, 0.9804], ["As", "2a", 0.4371, 0.4883, 0.395], ["O", "2a", 0.3004, 0.9944, 0.6877], ["O", "2a", 0.4349, 0.1094, 0.4431], ["O", "2a", 0.4859, 0.5156, 0.0635], ["N", "2a", 0.0415, 0.4964, 0.7048]], "relaxed_in": "r²SCAN+rVV10", "starting_structure": "a measured one from the Crystallography Open Database"}, "ground_state": {"method": "r²SCAN+rVV10", "program": "dft", "energy_above_hull_meV_per_atom": 66, "magnetic_order": "none"}, "notes_on_the_results": {"notes": ["Holes, whose edge lies at the zone-boundary point k = (0.5, 0, 0): 1.31 mₑ along a, 1.36 along b and 1600 normal to the ab plane, with a harmonic mean of 2.00. Their density-of-states mass, with all bands and valleys, is 3.01 mₑ. At the edge's own wavevector, the next band lies 0.93 eV lower. Among the states within 0.1 eV of the edge, that vertical distance falls to about 0.76 eV."]}, "run_times": {"this_property": ["r²SCAN+rVV10 single point with band energies, 5 runs (28 atoms, 40 k-points): from 10 s (bands at 66 k-points) to 18 s (bands at 259 k-points) on 16 vCPUs (AMD EPYC), summing to 78 s.", "r²SCAN+rVV10 single point with band energies (28 atoms, 40 k-points, bands at 1 k-point): 12 s on 4 vCPUs (AMD EPYC).", "BoltzTraP2, band interpolation and Boltzmann transport (28 atoms, 3 bands, 570 irreducible k-points): 6 s on 4 vCPUs (AMD EPYC).", "Together these used 22 vCPU-minutes."]}}